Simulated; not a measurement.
{"formula": "Mg8Au", "space_group": "I4/mmm", "property": "electric field gradients and quadrupole couplings", "method": {"name": "r²SCAN", "program": "dft", "known_error": "These runs use's own PAW data, which differ from the ground state's."}, "notes": ["The gradients are for atoms at rest. Vzz is the tensor's principal value of largest size. A coupling is the size of eQVzz/h, for the isotope's tabulated quadrupole moment Q (Stone, IAEA, INDC(NDS)-0833, 2021). A site's number counts its element's sites in the structure's order.", "Spin–orbit coupling is left out, which can move the gradients at and beside Au. In our tests it moved some heavy elements' by next to nothing, and Bi's in Bi₂Se₃ by over half."], "caution": "Some of these results are doubtful; see the notes after them.", "values": {"sites": {"Mg1": {"Vzz_1e21_V_per_m2": -0.36, "asymmetry": 0.48, "isotope": "25Mg", "quadrupole_coupling_size_MHz": 1.72, "highest_NQR_line_MHz": 0.495}, "Mg2": {"Vzz_1e21_V_per_m2": 0.11, "asymmetry": 0.19, "isotope": "25Mg", "quadrupole_coupling_size_MHz": 0.545, "highest_NQR_line_MHz": 0.162}, "Au": {"Vzz_1e21_V_per_m2": 5.86, "asymmetry": 0.0, "Vzz_axis": "along c", "isotope": "197Au", "quadrupole_coupling_size_MHz": 77.5, "highest_NQR_line_MHz": 38.8}}}, "structure": {"cell": {"a": 9.669, "c": 4.02}, "sites": [["Mg", "8h", 0.343, 0.343, 0], ["Mg", "8i", 0.3295, 0, 0], ["Au", "2a", 0, 0, 0]], "relaxed_in": "r²SCAN", "starting_structure": "a calculated one from the Alexandria database"}, "ground_state": {"method": "r²SCAN", "program": "dft", "energy_above_hull_meV_per_atom": 66, "magnetic_order": "none"}, "notes_on_the_results": {"notes": ["By Löwdin's projections in the DFT code, Au's d orbitals hold 9.82 electrons, and dxy + dx²−y² − (dxz + dyz)/2 − dz² is 0.00, with z along the axis of Vzz. These counts move charge from anions to cations, so they compare only between sites with like neighbours, and to about 0.03 electron. A positive imbalance makes Vzz more positive, but uneven p orbitals, which aren't counted, often outweigh it.", "The gradient at Au is less sure than the known error says. Those of linear gold(I) were 11 to 38% too small, and those of square-planar gold(III) up to 1.9 mm/s off, most of all where the measured one is near zero.", "At Mg1 and Mg2, a coarser mesh of k-points may change the gradient by up to a quarter, or by 0.04 × 10²¹ V/m² where it is small."]}, "run_times": {"this_property": ["r²SCAN single point with electric field gradients (9 atoms, 2,187 k-points): 80 s on 4 vCPUs (Intel Xeon).", "r²SCAN single point with electric field gradients on a coarser k-mesh as a check (9 atoms, 1,029 k-points): 36 s on 4 vCPUs (Intel Xeon).", "r²SCAN single point (9 atoms, 648 k-points): 17 s on 4 vCPUs (AMD EPYC).", "Together these used 8.9 vCPU-minutes."]}}